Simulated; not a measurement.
{"formula": "Ca3Ag3Zn", "space_group": "C2/m", "property": "electric field gradients and quadrupole couplings", "method": {"name": "r²SCAN", "program": "dft", "known_error": "In our tests on 74 crystals, 83 quadrupole couplings of various elements lay typically 10% from the measured ones, and within 25% four times in five, though small ones can be far off."}, "notes": ["The gradients are for atoms at rest. Vzz is the tensor's principal value of largest size. A coupling is the size of eQVzz/h, for the isotope's tabulated quadrupole moment Q (Stone, IAEA, INDC(NDS)-0833, 2021). A site's number counts its element's sites in the structure's order."], "caution": "Some of these results are doubtful; see the notes after them.", "values": {"sites": {"Ca1": {"Vzz_1e21_V_per_m2": 1.11, "asymmetry": 0.48, "isotope": "43Ca", "quadrupole_coupling_size_MHz": 1.09, "highest_NQR_line_MHz": 0.229}, "Ca2": {"Vzz_1e21_V_per_m2": 0.43, "asymmetry": 0.73, "isotope": "43Ca", "quadrupole_coupling_size_MHz": 0.422, "highest_NQR_line_MHz": 0.085}, "Ca3": {"Vzz_1e21_V_per_m2": -0.6, "asymmetry": 0.53, "isotope": "43Ca", "quadrupole_coupling_size_MHz": 0.587, "highest_NQR_line_MHz": 0.122}, "Ag1": {"Vzz_1e21_V_per_m2": -3.22, "asymmetry": 0.98}, "Ag2": {"Vzz_1e21_V_per_m2": -4.12, "asymmetry": 0.92}, "Ag3": {"Vzz_1e21_V_per_m2": -5.32, "asymmetry": 0.6}, "Zn": {"Vzz_1e21_V_per_m2": 2.2, "asymmetry": 0.09, "Vzz_axis": "towards a neighbouring Ag", "isotope": "67Zn", "quadrupole_coupling_size_MHz": 6.48, "highest_NQR_line_MHz": 1.94}}}, "structure": {"cell": {"a": 11.08, "b": 4.371, "c": 15.289, "beta": 109.4}, "sites": [["Ca", "4i", 0.032, 0, 0.3872], ["Ca", "4i", 0.1049, 0, 0.9214], ["Ca", "4i", 0.2482, 0, 0.2345], ["Ag", "4i", 0.3628, 0, 0.4586], ["Ag", "4i", 0.3901, 0, 0.9218], ["Ag", "4i", 0.4606, 0, 0.7622], ["Zn", "4i", 0.2605, 0, 0.6049]], "relaxed_in": "r²SCAN", "starting_structure": "a calculated one from the Alexandria database"}, "ground_state": {"method": "r²SCAN", "program": "dft", "energy_above_hull_meV_per_atom": 9, "magnetic_order": "none"}, "notes_on_the_results": {"notes": ["At Ca1, Ca2, Ca3, Ag1, Ag2 and Ag3, a coarser mesh of k-points may change the gradient by up to a quarter, or by 0.04 × 10²¹ V/m² where it is small.", "Where the asymmetry is near 1, Vzz's sign and axis say little."]}, "run_times": {"this_property": ["r²SCAN single point with electric field gradients, 2 runs (14 atoms): 18 s (288 k-points) and 41 s (640 k-points) on 16 vCPUs (AMD EPYC)."]}}